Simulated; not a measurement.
{"formula": "Rb3Cd2NiCl9", "space_group": "P-3m1", "property": "magnetic ground state among collinear orders", "method": {"name": "r²SCAN+U+rVV10 (U = 2.4 eV on Ni)", "program": "dft", "known_error": "On oxides and halides with a U in our tests, it told rightly whether a magnet has a net moment or is an antiferromagnet in 158 of 184, missed measured ordered moments by 0.3 μB on average, and gave an order to 10 of 11 that really have none. Its competing phases and elements may have used any of our builds. Put on one zero, their energies agreed within 0.13 meV per atom in nine of ten, but about one magnetic run in fifty ended in another state."}, "notes": ["The moments are spins alone, and a site's is that within a sphere whose radius is about 0.4 of its atom's shortest bond.", "A label such as Cl2 counts that element's sites, in the structure's order.", "In our tests on five chlorides and bromides, the gap in r²SCAN with a U was up to 1.5 eV too narrow.", "The nearest spins form triangles, whose three spins can't all be opposed. So a non-collinear order, which this search leaves out, may be lower."], "caution": "Some of these results are doubtful; see the notes after them.", "values": {"magnetic_order": "antiferromagnetic", "kind_of_order_is_decided_in_this_method": true, "net_moment_μB_per_formula_unit": 0.0, "site_moments_μB": {"Ni": [1.68, -1.68], "Cl2": [0.03, -0.03]}, "list_of_orders": [{"order": "the ground state's order (spins opposed in 2/3 of the Ni–Ni pairs at 7.15 Å and none at 8.77 Å)", "energy_meV_per_magnetic_atom": -8.2}, {"order": "spins opposed in 2/3 of the Ni–Ni pairs at 7.15 Å and all at 8.77 Å", "energy_meV_per_magnetic_atom": -8.2}, {"order": "spins opposed in none of the Ni–Ni pairs at 7.15 Å and all at 8.77 Å", "energy_meV_per_magnetic_atom": -0.8}, {"order": "parallel spins", "energy_meV_per_magnetic_atom": 0}]}, "structure": {"cell": {"a": 7.154, "c": 8.769}, "sites": [["Rb", "1a", 0, 0, 0], ["Rb", "2d", "1/3", "2/3", 0.3333], ["Cd", "2d", "1/3", "2/3", 0.8229], ["Ni", "1b", 0, 0, 0.5], ["Cl", "3e", 0.5, 0, 0], ["Cl", "6i", 0.1595, 0.8405, 0.6582]], "relaxed_in": "r²SCAN+U+rVV10 (U = 2.4 eV on Ni)", "starting_structure": "a calculated one from the Alexandria database"}, "ground_state": {"method": "r²SCAN+U+rVV10", "program": "dft", "energy_above_hull_meV_per_atom": 31}, "notes_on_the_results": {"notes": ["By their coarse meshes of k-points, the list's energies can be several meV off.", "Spins are opposed in 2/3 of the Ni–Ni pairs at 7.15 Å and in none at 8.77 Å. The spins form alternating (100) layers, 6.2 Å apart. With its spins parallel, the net moment is 2.00 μB per formula unit, which counts the spin outside the spheres too.", "This is the lowest state found from five collinear starts. The list's distances and energies, per Ni, are from rougher runs with fewer k-points, on the structure relaxed from parallel spins. With the full k-points, and relaxed only where that promised a gain, this state lies 8.2 meV per Ni below parallel spins. Relaxing this order promised next to no gain, so its structure is the one to which the parallel start relaxed. The list leaves out the state without moments, which lies at +2052."]}}